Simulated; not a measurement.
{"series": "The ions of B(OMe)2X, in the gas", "what_changes": "the ligand X", "about": "These values are gathered from the members' own records, and the series may have further members that aren't given here. A pair of members is compared in the methods that have both. The methods disagree on it if two put it in opposite orders, each by more than any stated margin, and it's otherwise too close to tell if one is within that margin. Signs are counted likewise. A percentage is null where the mean size is within the margin. Agreement between methods doesn't show that they're right.", "quantities": [{"quantity": "the vertical ionisation energy, in eV", "methods_and_checks": ["Single points in PySCF, in a triple-zeta basis with diffuse functions (quadruple zeta for CCSD(T)), on ωB97X-D3(BJ) structures, with a shared spin–orbit shift and, unless the value is vertical, zero-point energy. A member may never have been made. The check that follows covers only the members that are marked as within it. On 58 measured vertical ionisation energies of main-group molecules (all closed-shell, and mostly halides, hydrides and organics), ωB97M-V is off by a mean of 0.14 eV (1.3%), which passes the limit of 3% that was set beforehand, as do its trends."], "members": [{"member": "BH(OMe)2 (X = H)", "ωB97M-V": 10.69, "PBE0-D3(BJ)": 10.39, "r²SCAN-D4": 10.14, "B2GP-PLYP-D3(BJ)": 10.78, "CCSD(T)": 10.89}, {"member": "BMe(OMe)2 (X = Me)", "ωB97M-V": 10.47, "PBE0-D3(BJ)": 10.15, "r²SCAN-D4": 9.9, "B2GP-PLYP-D3(BJ)": 10.6, "CCSD(T)": 10.68}, {"member": "B(OMe)3 (X = OMe, methoxo)", "ωB97M-V": 10.5, "PBE0-D3(BJ)": 10.13, "r²SCAN-D4": 9.78, "B2GP-PLYP-D3(BJ)": 10.54, "CCSD(T)": 10.74}], "agreement": {"margin": 0.05, "all methods": {"on_each_member's_sign": {"agree": 3, "disagree": 0}, "on_each_pair's_order": {"agree": 2, "disagree": 1}}, "PBE0-D3(BJ) against ωB97M-V": {"on_each_member's_sign": {"agree": 3, "disagree": 0}, "on_each_pair's_order": {"agree": 2, "disagree": 0, "too_close_to_tell": 1}, "mean_difference": -0.33, "mean_absolute_difference_as_percent_of_the_mean_size": 3.1, "mean_absolute_difference_in_changes_between_members_as_percent_of_their_mean_size": 31.8}, "r²SCAN-D4 against ωB97M-V": {"on_each_member's_sign": {"agree": 3, "disagree": 0}, "on_each_pair's_order": {"agree": 2, "disagree": 0, "too_close_to_tell": 1}, "mean_difference": -0.613, "mean_absolute_difference_as_percent_of_the_mean_size": 5.8, "mean_absolute_difference_in_changes_between_members_as_percent_of_their_mean_size": 77.3}, "B2GP-PLYP-D3(BJ) against ωB97M-V": {"on_each_member's_sign": {"agree": 3, "disagree": 0}, "on_each_pair's_order": {"agree": 2, "disagree": 0, "too_close_to_tell": 1}, "mean_difference": 0.0867, "mean_absolute_difference_as_percent_of_the_mean_size": 0.8, "mean_absolute_difference_in_changes_between_members_as_percent_of_their_mean_size": 40.9}, "CCSD(T) against ωB97M-V": {"on_each_member's_sign": {"agree": 3, "disagree": 0}, "on_each_pair's_order": {"agree": 2, "disagree": 0, "too_close_to_tell": 1}, "mean_difference": 0.217, "mean_absolute_difference_as_percent_of_the_mean_size": 2.1, "mean_absolute_difference_in_changes_between_members_as_percent_of_their_mean_size": 18.2}}}, {"quantity": "the adiabatic ionisation energy, in eV", "methods_and_checks": ["Single points in PySCF, in a triple-zeta basis with diffuse functions (quadruple zeta for CCSD(T)), on ωB97X-D3(BJ) structures, with a shared spin–orbit shift and, unless the value is vertical, zero-point energy. A member may never have been made. Each ion has the lowest form that any start reached. Other isomers weren't searched for, and may lie lower. The check that follows covers only the members that are marked as within it. On 34 measured adiabatic ionisation energies of main-group molecules (mostly small hydrides, halides and alkyls, and none of Ga, In, Sn or Zn), ωB97M-V is off by a mean of 0.16 eV (1.6%), which passes the limit of 3% that was set beforehand, as do its trends."], "members": [{"member": "BH(OMe)2 (X = H)", "ωB97M-V": 10.23, "PBE0-D3(BJ)": 10.07, "r²SCAN-D4": 9.91, "B2GP-PLYP-D3(BJ)": 10.32, "CCSD(T)": 10.41}, {"member": "BMe(OMe)2 (X = Me)", "ωB97M-V": 9.93, "PBE0-D3(BJ)": 9.75, "r²SCAN-D4": 9.6, "B2GP-PLYP-D3(BJ)": 10.01, "CCSD(T)": 10.12}, {"member": "B(OMe)3 (X = OMe, methoxo)", "ωB97M-V": 10.01, "PBE0-D3(BJ)": 9.8, "r²SCAN-D4": 9.6, "B2GP-PLYP-D3(BJ)": 10.1, "CCSD(T)": 10.22}], "agreement": {"margin": 0.05, "all methods": {"on_each_member's_sign": {"agree": 3, "disagree": 0}, "on_each_pair's_order": {"agree": 2, "disagree": 0, "too_close_to_tell": 1}}, "PBE0-D3(BJ) against ωB97M-V": {"on_each_member's_sign": {"agree": 3, "disagree": 0}, "on_each_pair's_order": {"agree": 2, "disagree": 0, "too_close_to_tell": 1}, "mean_difference": -0.183, "mean_absolute_difference_as_percent_of_the_mean_size": 1.8, "mean_absolute_difference_in_changes_between_members_as_percent_of_their_mean_size": 16.7}, "r²SCAN-D4 against ωB97M-V": {"on_each_member's_sign": {"agree": 3, "disagree": 0}, "on_each_pair's_order": {"agree": 2, "disagree": 0, "too_close_to_tell": 1}, "mean_difference": -0.353, "mean_absolute_difference_as_percent_of_the_mean_size": 3.5, "mean_absolute_difference_in_changes_between_members_as_percent_of_their_mean_size": 30.0}, "B2GP-PLYP-D3(BJ) against ωB97M-V": {"on_each_member's_sign": {"agree": 3, "disagree": 0}, "on_each_pair's_order": {"agree": 3, "disagree": 0}, "mean_difference": 0.0867, "mean_absolute_difference_as_percent_of_the_mean_size": 0.9, "mean_absolute_difference_in_changes_between_members_as_percent_of_their_mean_size": 3.3}, "CCSD(T) against ωB97M-V": {"on_each_member's_sign": {"agree": 3, "disagree": 0}, "on_each_pair's_order": {"agree": 3, "disagree": 0}, "mean_difference": 0.193, "mean_absolute_difference_as_percent_of_the_mean_size": 1.9, "mean_absolute_difference_in_changes_between_members_as_percent_of_their_mean_size": 10.0}}}, {"quantity": "the peak of the total cross section for ionisation by electrons, in Å²", "methods_and_checks": ["The binary-encounter-Bethe (BEB) model, on PySCF's Hartree–Fock orbitals with its threshold moved to DFT's ionisation energy, or on G₀W₀'s levels from ωB97X-D3(BJ). Both have core potentials beyond Ne. On 13 measured peak cross sections of main-group molecules (etchants, CO2 and halides of Si, Ga, Ge and Sn), BEB on Hartree–Fock's levels is off by a mean of 1.54 Å² (20.6%), and it misses the limits that were set beforehand (20% in values, 50% in their differences, and 85% of those with the right sign). On those 13, BEB on G₀W₀'s levels is off by 22.7%, and misses the limits too. On 7 more (alcohols, oxides of nitrogen and C2H2), which are too few to judge, the two are off by 12.5% and 20.6%, or 16.1% and 19.5% with a rough value for SiMe4."], "members": [{"member": "BH(OMe)2 (X = H)", "BEB on Hartree–Fock's levels": 10.2, "BEB on G₀W₀'s levels": 11.3}, {"member": "BMe(OMe)2 (X = Me)", "BEB on Hartree–Fock's levels": 12.8, "BEB on G₀W₀'s levels": 14.3}, {"member": "B(OMe)3 (X = OMe, methoxo)", "BEB on Hartree–Fock's levels": 14.2, "BEB on G₀W₀'s levels": 15.8}], "agreement": {"BEB on G₀W₀'s levels against BEB on Hartree–Fock's levels": {"on_each_member's_sign": {"agree": 3, "disagree": 0}, "on_each_pair's_order": {"agree": 3, "disagree": 0}, "mean_difference": 1.4, "mean_absolute_difference_as_percent_of_the_mean_size": 11.3, "mean_absolute_difference_in_changes_between_members_as_percent_of_their_mean_size": 12.5}}}, {"quantity": "the mean static electronic polarisability, in Å³", "methods_and_checks": ["ωB97M-V without its VV10 term, in PySCF, with all electrons in x2c-TZVPPall and diffuse functions. The polarisability is the electronic part alone, from the dipole in small static fields. The check that follows covers only the members that are marked as within it. On 16 measured polarisabilities (of hydrides, halides, three metallocenes and OsO4), ωB97M-V is off by a mean of 0.31 Å³ (3.6%), which passes the limit of 6% that was set beforehand, as do its trends."], "members": [{"member": "BH(OMe)2 (X = H)", "ωB97M-V": 7.37}, {"member": "BMe(OMe)2 (X = Me)", "ωB97M-V": 9.14}, {"member": "B(OMe)3 (X = OMe, methoxo)", "ωB97M-V": 9.68}]}]}